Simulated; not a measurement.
{"subject": "AlAs with S on 1.56% of the As sites (3.4×10²⁰ cm⁻³)", "series": ["Dopants on 1.56% of the As sites of AlAs (3.4×10²⁰ cm⁻³)", "S on As in AlAs"], "host": {"name": "AlAs", "space_group": "F-43m", "conventional_vectors_ang": {"a": [5.679, 0.0, 0.0], "b": [0.0, 0.0, 5.679], "c": [0.0, -5.679, 0.0]}, "about": "Its lattice was relaxed beforehand in our DFT code, with r²SCAN.", "conduction_edge_at": "X", "valence_edge_at": "Γ"}, "cell": {"about": "One neutral dopant in a periodic cell with the undoped lattice, so the dopants form an ordered array, all of them substitutional, with no pairs, clusters or compensating defects. It doesn't show whether so much can be dissolved, or how much of it would be active in a real sample. In particular, one neutral dopant can't form a negative DX centre by taking another's electron.", "formula": "Al64As63S", "nearest_dopants_apart_ang": 16.1, "vectors_ang": [[0.0, 11.357, 11.357], [11.357, 0.0, 11.357], [11.357, 11.357, 0.0]]}, "structure": {"method": "r²SCAN in VASP 6.6.1 (our patched build), on a k-mesh of 3×3×3, through Γ, with our own optimiser. PBEsol first relaxed 6 starts with no symmetry in a cell of 64 atoms: the dopant on its site, with its neighbours moved out or in, with a bond broken in either of two ways, and shaken. r²SCAN then relaxed the lowest few there, each with the symmetry that it nearly had, and the best once more with no symmetry and a bond stretched. The lowest, and up to three others that might be lower at this concentration, were then relaxed in this cell. A form with less symmetry is taken only if it's lower by about 0.03 eV. In r²SCAN, a dopant whose valence differs from the replaced atom's began with a moment, and unless one is given lost it, or was lower without it. A hybrid's own relaxation, which wasn't run, might trap a carrier that this leaves free.", "site": "As site, beside 4 Al", "point_group": "-43m", "keeps_the_site's_symmetry": true, "dopant's_move_ang": 0.0, "bonds_ang": ["Al 2.476", "Al 2.476", "Al 2.476", "Al 2.476"], "the_replaced_atom's_bonds_ang": ["Al 2.459", "Al 2.459", "Al 2.459", "Al 2.459"], "atoms_near_the_dopant_ang": ["S 0.000 0.000 0.000", "Al -1.429 1.429 1.429", "Al -1.429 -1.429 -1.429", "Al 1.429 1.429 -1.429", "Al 1.429 -1.429 1.429", "As 2.826 2.826 0.010", "As -2.826 -2.826 0.010", "As 2.826 0.010 2.826", "As -0.010 -2.826 2.826", "As -2.826 0.010 -2.826", "As -0.010 2.826 -2.826", "As 0.010 2.826 2.826", "As -2.826 -0.010 2.826", "As -2.826 2.826 -0.010", "As 0.010 -2.826 -2.826", "As 2.826 -0.010 -2.826", "As 2.826 -2.826 -0.010"]}, "lattice_strain": {"method": "r²SCAN in VASP 6.6.1 (our patched build): the doped cell's stress, less the undoped cell's and corrected for the plane waves' cutoff and the forces left on its atoms, over the host's stiffness. This is the strain that would free the cell, to first order, averaged over the dopant's orientations. It includes the free carriers' own effect. The bands below are at the undoped lattice, and the gap's further change is the undoped host's under this strain, in r²SCAN.", "known_error": "Against measured lattices, for 17 dopants in Si, Ge, diamond, GaAs, GaSb and two oxides, the median error in the strain over the dopants' density was 0.25 Å³, or 9%, with every sign right, which passed our check. In those oxides, Nb's in SrTiO₃ was 1% too large, and Sn's in In₂O₃ 37% too small. It has no layered host.", "mean_linear_strain_percent": -0.094, "linear_strain_over_the_dopants'_density_ang3": -2.75, "gap's_further_change_eV": -0.004}, "bands": {"method": "Each method is a self-consistent run in VASP 6.6.1 (our patched build) on the structure above, with a Gaussian smearing of 0.08 eV and no spin–orbit coupling. Our own script unfolds its orbitals by projecting them on the host's Bloch states. A doped cell's band edge is where most of the weight of the host's edge state has gone, so the dopant's own states may lie in the gap beyond it. Where the dopant splits degenerate states, an edge or valley is the mean of those that fold onto one k-point of the cell. Changes are from the same cell with no dopant, and an edge's own shift is against the mean potential at the cores of the host's atoms beyond the dopant's neighbours. A share on an atom is that of the weight within all the atoms' spheres. Carriers count as free where over half of their orbital (or 35%, if that gives a whole number of them) lies on the host's few states nearest the edge, or nearly all on its nearest dozen, and the edge itself holds some. Two filled orbitals that share one such state evenly count as one. The plane waves reach 330 eV, with the PAW files Al_GW, As_GW and S_GW. The undoped host's Fermi surface for that many carriers comes from fine k-meshes of its primitive cell, in the same method, at 0 K, and gives the rigid bands' values. The unfolded band's shift and slope at 2 pairs of k-points then give the values with the dopant, and those with the same carriers in a uniform background in its place. Those points lie away from the array's Bragg planes, on HSE06's surface for the nearest of 0.5, 1, 2 or 3 carriers in the cell. An ordered array also slows an orbital just by mixing in the host's states that it folds nearby, as a random alloy wouldn't. So the slope is divided by that which the same mixture of up to 14 of the nearest would have in the rigid bands. The Fermi level and the edges keep the array's repulsion between those states, except among nearly level ones, whose mean is taken. The optical mass is ne²/ε₀ωp², with ωp unscreened, so a measured plasma edge lies lower by about √ε∞. It has no enhancement by phonons. None of these functionals has the carriers' dynamical screening, which narrows a real doped crystal's gap, and only the hybrid has part of their exchange. The array folds host states near the conduction edge onto each other, and the dopant's self-consistent potential mixes them. The scattering potential is the root-mean-square matrix element between those that first become nearly level, about 0.00 eV from the edge and 1.11 Å⁻¹ apart, times the cell's volume. Where a second band is nearly level at the same wavevector, the mean includes the element with it too, which may be zero by symmetry. In the Born approximation the rate of scattering between them goes as its square. It isn't a mobility, and says nothing of scattering between other states. It's left out where the dopant mixes them strongly with further levels.", "known_error": "The masses missed our check against measured plasma energies: for 10 pairs of host and dopant, HSE06's median error was 32%, and the meta-GGAs' 19 to 34%. In HSE06, Mo in In₂O₃ got no mass, and counts as a miss. P in Ge was within 1%, Sn in In₂O₃ about 10% too light, C in GaAs 45% too heavy, and Nb in SrTiO₃ 65% too light. Two labs' masses for Al in ZnO themselves differ by a factor of 1.8. The rise of the absorption edge, or of the Fermi level over the valence edge, missed our check: for 10 donors in oxides and GaN, HSE06's was always above the measured one, by a median of 0.24 eV, or 82%, and the meta-GGAs' by 0.23 to 0.29 eV. It had the right order in 39 of the 41 pairs of one lab's samples that differ by over 0.05 eV. The gap's narrowing by carriers missed our check: for Si in β-Ga₂O₃ and Zn in GaAs, HSE06 gave only about 12% of that inferred from measurements, and the meta-GGAs about 5%. In our tests on F in ZnO and Al in Si, a cutoff of 620 eV with finer grids moved the meta-GGAs' change of gap, Fermi level and mass by at most 1%. For Al in 54 atoms of Si, a finer k-mesh moved HSE06's by 3%, 1% and under 1%. The array's shape matters. For 147 dopants in two shapes of cell, scaled to one concentration, r²SCAN's change of gap differed by a median of 0.012 eV (28% of it), and for one in ten by over 0.04 eV, or more than its own size. Between two shapes of cell, for 120 donors and acceptors in r²SCAN, the dopant's effect on the Fermi level differed by a median of 0.006 eV (2% of its depth), and for one in ten by over 0.04 eV (9%). Its effect on the mass differed by under 4% of the mass for nine in ten.", "HSE06, a screened hybrid": {"k_mesh": "2×2×2, through Γ", "spin": "It was run without spin.", "outcome": "Each dopant gives 1 free electron to the host's conduction band, or 3.4×10²⁰ cm⁻³.", "undoped_gap_eV": 2.086, "gap_change_eV": -0.024, "conduction_edge": {"shift_eV": -0.046, "weight_kept_percent": 98, "on_the_dopant_percent": 2.1, "split_between": [{"shift_eV": -0.087, "weight_percent": 31}, {"shift_eV": -0.026, "weight_percent": 66}]}, "valence_edge": {"shift_eV": -0.022, "weight_kept_percent": 97, "on_the_dopant_percent": 0.3}, "free_electrons": {"with_the_dopant": {"fermi_level_above_the_conduction_edge_eV": 0.224, "fermi_level_above_the_valence_edge_eV": 2.286, "optical_mass_in_electron_masses": 0.363, "unscreened_plasma_energy_eV": 1.14}, "undoped_in_a_uniform_background": {"gap_change_eV": -0.023, "fermi_level_above_the_conduction_edge_eV": 0.228, "optical_mass_in_electron_masses": 0.361, "unscreened_plasma_energy_eV": 1.14}, "undoped_with_rigid_bands": {"fermi_level_above_the_conduction_edge_eV": 0.224, "optical_mass_in_electron_masses": 0.364, "unscreened_plasma_energy_eV": 1.14, "states_at_the_fermi_level_per_eV_cm3": 2.5e+21}}, "band_at_the_fermi_surface": {"slope_over_the_undoped_band's": 1.01, "at_each_pair_of_k_points": [1.01, 1.0], "with_only_the_seven_nearest_put_down_to_the_array": 1.0, "with_the_array's_own_slowing": 0.99, "weight_kept_percent": 96, "on_the_dopant_percent": 2.3, "mostly_in_its_shell": "s", "on_the_replaced_atom_when_undoped_percent": 0.6}, "scattering_potential_for_electrons_eV_ang3": 59.0}, "r²SCAN, a meta-GGA": {"k_mesh": "5×5×5, through Γ", "spin": "It was run without spin.", "outcome": "Each dopant gives 1 free electron to the host's conduction band, or 3.4×10²⁰ cm⁻³.", "undoped_gap_eV": 1.808, "gap_change_eV": -0.01, "conduction_edge": {"shift_eV": -0.032, "weight_kept_percent": 98, "on_the_dopant_percent": 2.2, "split_between": [{"shift_eV": -0.069, "weight_percent": 31}, {"shift_eV": -0.014, "weight_percent": 66}]}, "valence_edge": {"shift_eV": -0.022, "weight_kept_percent": 97, "on_the_dopant_percent": 0.3}, "free_electrons": {"with_the_dopant": {"fermi_level_above_the_conduction_edge_eV": 0.215, "fermi_level_above_the_valence_edge_eV": 2.013, "optical_mass_in_electron_masses": 0.377, "unscreened_plasma_energy_eV": 1.12}, "undoped_in_a_uniform_background": {"gap_change_eV": -0.005, "fermi_level_above_the_conduction_edge_eV": 0.219, "optical_mass_in_electron_masses": 0.374, "unscreened_plasma_energy_eV": 1.12}, "undoped_with_rigid_bands": {"fermi_level_above_the_conduction_edge_eV": 0.218, "optical_mass_in_electron_masses": 0.375, "unscreened_plasma_energy_eV": 1.12, "states_at_the_fermi_level_per_eV_cm3": 2.6e+21}, "rigid_bands'_change_with_spin_orbit_coupling": {"fermi_level's_depth_eV": 0.0, "optical_mass_percent": 0}}, "band_at_the_fermi_surface": {"slope_over_the_undoped_band's": 0.99, "at_each_pair_of_k_points": [1.0, 0.99], "with_only_the_seven_nearest_put_down_to_the_array": 0.99, "with_the_array's_own_slowing": 0.98, "weight_kept_percent": 96, "on_the_dopant_percent": 2.4, "mostly_in_its_shell": "s", "on_the_replaced_atom_when_undoped_percent": 0.7}, "scattering_potential_for_electrons_eV_ang3": 53.0}, "TASK, a meta-GGA made for band gaps": {"k_mesh": "5×5×5, through Γ", "spin": "It was run without spin.", "outcome": "Each dopant gives 1 free electron to the host's conduction band, or 3.4×10²⁰ cm⁻³.", "undoped_gap_eV": 2.451, "gap_change_eV": -0.031, "conduction_edge": {"shift_eV": -0.052, "weight_kept_percent": 98, "on_the_dopant_percent": 1.9, "split_between": [{"shift_eV": -0.085, "weight_percent": 32}, {"shift_eV": -0.035, "weight_percent": 66}]}, "valence_edge": {"shift_eV": -0.021, "weight_kept_percent": 97, "on_the_dopant_percent": 0.2}, "free_electrons": {"with_the_dopant": {"fermi_level_above_the_conduction_edge_eV": 0.228, "fermi_level_above_the_valence_edge_eV": 2.648, "optical_mass_in_electron_masses": 0.36, "unscreened_plasma_energy_eV": 1.14}, "undoped_in_a_uniform_background": {"gap_change_eV": -0.028, "fermi_level_above_the_conduction_edge_eV": 0.233, "optical_mass_in_electron_masses": 0.357, "unscreened_plasma_energy_eV": 1.15}, "undoped_with_rigid_bands": {"fermi_level_above_the_conduction_edge_eV": 0.231, "optical_mass_in_electron_masses": 0.36, "unscreened_plasma_energy_eV": 1.14, "states_at_the_fermi_level_per_eV_cm3": 2.4e+21}}, "band_at_the_fermi_surface": {"slope_over_the_undoped_band's": 1.0, "at_each_pair_of_k_points": [1.0, 1.0], "with_only_the_seven_nearest_put_down_to_the_array": 1.0, "with_the_array's_own_slowing": 0.98, "weight_kept_percent": 96, "on_the_dopant_percent": 2.3, "mostly_in_its_shell": "s", "on_the_replaced_atom_when_undoped_percent": 0.7}, "scattering_potential_for_electrons_eV_ang3": 49.0}, "LAK, a meta-GGA made for gaps and bonding": {"k_mesh": "5×5×5, through Γ", "spin": "It was run without spin.", "outcome": "Each dopant gives 1 free electron to the host's conduction band, or 3.4×10²⁰ cm⁻³.", "undoped_gap_eV": 2.168, "gap_change_eV": -0.008, "conduction_edge": {"shift_eV": -0.03, "weight_kept_percent": 97, "on_the_dopant_percent": 2.3, "split_between": [{"shift_eV": -0.072, "weight_percent": 31}, {"shift_eV": -0.011, "weight_percent": 66}]}, "valence_edge": {"shift_eV": -0.022, "weight_kept_percent": 97, "on_the_dopant_percent": 0.3}, "free_electrons": {"with_the_dopant": {"fermi_level_above_the_conduction_edge_eV": 0.194, "fermi_level_above_the_valence_edge_eV": 2.353, "optical_mass_in_electron_masses": 0.404, "unscreened_plasma_energy_eV": 1.08}, "undoped_in_a_uniform_background": {"gap_change_eV": 0.0, "fermi_level_above_the_conduction_edge_eV": 0.198, "optical_mass_in_electron_masses": 0.402, "unscreened_plasma_energy_eV": 1.08}, "undoped_with_rigid_bands": {"fermi_level_above_the_conduction_edge_eV": 0.198, "optical_mass_in_electron_masses": 0.402, "unscreened_plasma_energy_eV": 1.08, "states_at_the_fermi_level_per_eV_cm3": 2.8e+21}}, "band_at_the_fermi_surface": {"slope_over_the_undoped_band's": 1.0, "at_each_pair_of_k_points": [1.0, 0.99], "with_only_the_seven_nearest_put_down_to_the_array": 0.99, "with_the_array's_own_slowing": 0.97, "weight_kept_percent": 95, "on_the_dopant_percent": 2.5, "mostly_in_its_shell": "s", "on_the_replaced_atom_when_undoped_percent": 0.7}, "scattering_potential_for_electrons_eV_ang3": 59.0}, "agreement": "The methods agree on the number of free carriers. At the undoped lattice the gap narrows in HSE06, r²SCAN and TASK, and changes by no more than 0.01 eV in LAK. Against the rigid bands', the optical mass changes by no more than 8% in HSE06, r²SCAN, TASK and LAK."}, "run_times": ["PBEsol relaxation of a doped cell in VASP, 6 runs (64 atoms): 204 to 479 s each on 8 vCPUs (AMD EPYC, Intel Xeon).", "r²SCAN relaxation of a doped cell in VASP (64 atoms): 319 s on 16 vCPUs (AMD EPYC).", "r²SCAN relaxation of a doped cell in VASP, 2 runs (64 to 128 atoms): 788 to 984 s each on 32 vCPUs (AMD EPYC, Intel Xeon).", "r²SCAN bands of the doped cell in VASP (128 atoms): 1,247 s on 32 vCPUs (AMD EPYC).", "r²SCAN stress of the doped cell in VASP (128 atoms): 2,299 s on 32 vCPUs (AMD EPYC).", "r²SCAN stress of the undoped cell in VASP (128 atoms): 2,025 s on 32 vCPUs (Intel Xeon).", "r²SCAN bands of the undoped cell in VASP (128 atoms): 1,051 s on 32 vCPUs (AMD EPYC).", "r²SCAN bands of the undoped cell with carriers in a uniform background in VASP (128 atoms): 1,891 s on 32 vCPUs (AMD EPYC).", "TASK bands of the doped cell in VASP (128 atoms): 1,777 s on 32 vCPUs (AMD EPYC).", "TASK bands of the undoped cell in VASP (128 atoms): 1,550 s on 32 vCPUs (AMD EPYC).", "TASK bands of the undoped cell with carriers in a uniform background in VASP (128 atoms): 829 s on 32 vCPUs (AMD EPYC).", "LAK bands of the doped cell in VASP (128 atoms): 1,540 s on 32 vCPUs (Intel Xeon).", "LAK bands of the undoped cell in VASP (128 atoms): 1,753 s on 32 vCPUs (AMD EPYC).", "LAK bands of the undoped cell with carriers in a uniform background in VASP (128 atoms): 1,421 s on 32 vCPUs (AMD EPYC).", "HSE06 bands of the doped cell in VASP (128 atoms): 10,084 s on 32 vCPUs (AMD EPYC).", "HSE06 bands of the undoped cell in VASP (128 atoms): 10,345 s on 32 vCPUs (AMD EPYC).", "HSE06 bands of the undoped cell with carriers in a uniform background in VASP (128 atoms): 11,000 s on 32 vCPUs (AMD EPYC)."]}